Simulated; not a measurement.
{"formula": "ZnV2O4", "space_group": "P1", "property": "magnetic ground state among collinear orders", "method": {"name": "r²SCAN+U (U = 1 eV on V)", "program": "dft", "known_error": "On oxides and halides with a U in our tests, it told rightly whether a magnet has a net moment or is an antiferromagnet in 158 of 184, missed measured ordered moments by 0.3 μB on average, and gave an order to 10 of 11 that really have none. Its competing phases and elements may have used one too. Put on one zero, their energies agreed within 0.13 meV per atom in nine of ten, but about one magnetic run in fifty ended in another state."}, "notes": ["The moments are spins alone, and a site's is that within a sphere whose radius is about 0.4 of its atom's shortest bond.", "A label such as V8 counts that element's sites, in the structure's order.", "In our tests on oxides, the gap in r²SCAN with a U missed measured ones by 0.5 eV on average, and was about as often too wide as too narrow.", "With a U, an order of the d orbitals can distort a crystal far more than it really does."], "caution": "Some of these results are doubtful; see the notes after them.", "structure": {"cell": {"a": 5.938, "b": 5.947, "c": 14.606, "alpha": 89.49, "beta": 89.61, "gamma": 60.22}, "sites": [["Zn", "1a", 0, 0, 0], ["Zn", "1a", 0.0014, 0.9967, 0.3777], ["Zn", "1a", 0.3351, 0.3335, 0.0822], ["Zn", "1a", 0.6618, 0.6681, 0.6661], ["Zn", "1a", 0.6654, 0.6669, 0.4204], ["Zn", "1a", 0.9985, 0.0007, 0.7497], ["V", "1a", 0.1629, 0.6658, 0.5423], ["V", "1a", 0.1637, 0.1676, 0.542], ["V", "1a", 0.3283, 0.3371, 0.7095], ["V", "1a", 0.3347, 0.3325, 0.3325], ["V", "1a", 0.3359, 0.8309, 0.2075], ["V", "1a", 0.499, 0.001, 0.8756], ["V", "1a", 0.5006, 0.4984, 0.8749], ["V", "1a", 0.6663, 0.6679, 0.041], ["V", "1a", 0.6676, 0.1649, 0.5426], ["V", "1a", 0.834, 0.8309, 0.2078], ["V", "1a", 0.8366, 0.3342, 0.2084], ["V", "1a", 0.997, 0.5007, 0.8745], ["O", "1a", 0.0056, 0.9936, 0.1355], ["O", "1a", 0.0203, 0.4849, 0.6201], ["O", "1a", 0.1552, 0.165, 0.2859], ["O", "1a", 0.1661, 0.6821, 0.2872], ["O", "1a", 0.1738, 0.6386, 0.7939], ["O", "1a", 0.1857, 0.1725, 0.7955], ["O", "1a", 0.3119, 0.8451, 0.4692], ["O", "1a", 0.325, 0.3428, 0.9485], ["O", "1a", 0.3405, 0.3292, 0.4628], ["O", "1a", 0.3567, 0.8183, 0.9526], ["O", "1a", 0.4759, 0.4918, 0.6239], ["O", "1a", 0.4815, 0.0326, 0.6233], ["O", "1a", 0.5085, 0.9711, 0.1262], ["O", "1a", 0.5244, 0.5034, 0.1278], ["O", "1a", 0.6415, 0.1808, 0.7986], ["O", "1a", 0.6631, 0.6709, 0.2824], ["O", "1a", 0.6701, 0.6597, 0.8017], ["O", "1a", 0.6813, 0.1549, 0.2839], ["O", "1a", 0.8119, 0.8278, 0.9559], ["O", "1a", 0.8236, 0.3623, 0.9579], ["O", "1a", 0.843, 0.31, 0.4657], ["O", "1a", 0.848, 0.838, 0.4654], ["O", "1a", 0.9771, 0.5162, 0.1302], ["O", "1a", 0.9912, 0.0026, 0.6167]], "relaxed_in": "r²SCAN+U (U = 1 eV on V)", "starting_structure": "a calculated one from the Alexandria database"}, "values": {"magnetic_order": "antiferromagnetic", "kind_of_order_is_decided_in_this_method": true, "net_moment_μB_per_formula_unit": 0.0, "site_moments_μB": {"V8": [1.5, -1.5], "V3": [1.5, -1.5], "V4": [1.47, -1.47], "V11": [1.5, -1.5], "V5": [1.51, -1.51], "V10": [1.52, -1.52], "V6": [1.5, -1.5], "V12": [1.5, -1.5], "V7": [1.49, -1.49], "V1": [1.5, -1.5], "V9": [1.5, -1.5], "V2": [1.49, -1.49]}, "list_of_orders": [{"order": "the ground state's order (spins opposed in all of the V2–V9 pairs at 2.94 Å, all of the V10–V5 pairs at 2.95 Å, all of the V12–V8 pairs at 2.95 Å, none of the V1–V2 pairs at 2.95 Å, none of the V10–V11 pairs at 2.95 Å, none of the V10–V5 pairs at 2.98 Å, all of the V10–V11 pairs at 2.99 Å and all of the V1–V2 pairs at 2.99 Å)", "energy_meV_per_magnetic_atom": -16.5}, {"order": "spins opposed in none of the V2–V9 pairs at 2.94 Å, none of the V10–V5 pairs at 2.95 Å, none of the V12–V8 pairs at 2.95 Å, all of the V1–V2 pairs at 2.95 Å, all of the V10–V11 pairs at 2.95 Å, all of the V10–V5 pairs at 2.98 Å, none of the V10–V11 pairs at 2.99 Å and none of the V1–V2 pairs at 2.99 Å", "energy_meV_per_magnetic_atom": -16.5}, {"order": "spins opposed in none of the V2–V9 pairs at 2.94 Å, all of the V10–V5 pairs at 2.95 Å, none of the V12–V8 pairs at 2.95 Å, all of the V1–V2 pairs at 2.95 Å, none of the V10–V11 pairs at 2.95 Å, all of the V10–V5 pairs at 2.98 Å, none of the V10–V11 pairs at 2.99 Å and all of the V1–V2 pairs at 2.99 Å", "energy_meV_per_magnetic_atom": -15.5}, {"order": "parallel spins", "energy_meV_per_magnetic_atom": 0}]}, "ground_state": {"method": "r²SCAN+U", "program": "dft", "energy_above_hull_meV_per_atom": 25}, "notes_on_the_results": {"notes": ["By their coarse meshes of k-points, the list's energies can be several meV off.", "The crystal's relaxation began in space group P3m1 with 42 atoms in the primitive cell, and didn't keep that symmetry.", "The crystal lies 25 meV per atom above another structure of this formula, one from the Materials Project in space group I4_1/a.", "Spins are opposed in all of the V2–V9 pairs at 2.95 Å and in none of the V12–V7 pairs at 2.95 Å.", "This is the lowest state found from 54 collinear starts. The list's distances and energies, per V, are from rougher runs with fewer k-points, on the structure relaxed from parallel spins. With the two compared states relaxed and with the full k-points, this state lies 21 meV per V below parallel spins. The list leaves out further states, from −15.0 up.", "The electrons with a U may settle in several states, and this is the lowest that a search found in this cell. The orbitals with a U have less symmetry than the starting structure, and the atoms were free to follow. A run that starts from free atoms' orbitals, with high parallel spins, ends instead in a metal. That lies 25 meV per atom above the lowest state that a search of the orbitals finds, with both on a starting guess that a learned potential had relaxed and DFT hadn't."]}}